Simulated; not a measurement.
{"formula": "Rb3Be2PaO6", "space_group": "P-3m1", "property": "effective masses", "method": {"name": "r²SCAN without spin–orbit coupling or phonons, as the bare bands' conductivity masses, averaged over each edge's carriers at 300 K", "program": "The DFT code and BoltzTraP2 26.3.1"}, "notes": ["A carrier's mass is the harmonic mean over directions.", "The distance to the next band is the least at one k-point, among the states within 0.1 eV of the edge.", "Values are capped at 50 mₑ. A heavier mass is only rough, and the interpolation's noise can make it far too light.", "In reality an actinide's 5f bands are much changed by spin–orbit coupling and by correlation, which are left out, so the figures for any edge that is made of them are only a rough guide.", "The remaining notes are on the crystal's structure and ground state.", "Few compounds of Pa have been made, so a missing competing phase is likelier than usual.", "Where empty 5f levels set the gap, that in r²SCAN can be far narrower than a hybrid functional's, and we haven't tested it against measurement."], "caution": "Some of these results are doubtful; see the notes after them.", "values": {"electron_mass_mₑ": 1.5, "electron_masses_by_direction_mₑ": {"in the ab plane": 1.1, "along c": 5.6}, "electron_density_of_states_mass_mₑ": 1.7, "effective_density_of_conduction_states_at_300_K_per_cm3": 5.5e+19, "conduction_bottom_at": "Γ", "distance_to_the_next_conduction_band_eV": 0.17, "hole_mass_mₑ": 3.4, "hole_masses_by_direction_mₑ": {"in the ab plane": 2.2, "along c": "over 50"}, "hole_density_of_states_mass_mₑ": 5.1, "effective_density_of_valence_states_at_300_K_per_cm3": 2.9e+20, "valence_top_at": "Γ", "distance_to_the_next_valence_band_eV": 0.36}, "structure": {"cell": {"a": 5.747, "c": 7.21}, "sites": [["Rb", "1a", 0, 0, 0], ["Rb", "2d", "1/3", "2/3", 0.2497], ["Be", "2d", "1/3", "2/3", 0.6824], ["Pa", "1b", 0, 0, 0.5], ["O", "6i", 0.1773, 0.8227, 0.6809]], "relaxed_in": "r²SCAN", "starting_structure": "a calculated one from the Alexandria database"}, "ground_state": {"method": "r²SCAN", "program": "dft", "energy_above_hull_meV_per_atom": 36, "magnetic_order": "none"}, "notes_on_the_results": {"notes": ["Holes, whose edge lies at Γ: 2.25 mₑ in the ab plane and 820 along c, with a harmonic mean of 3.38. Their density-of-states mass, with all bands and valleys, is 5.13 mₑ. At the edge's own wavevector, the next band lies 0.62 eV lower. Among the states within 0.1 eV of the edge, that vertical distance falls to about 0.36 eV."], "on_the_method": {"known_error": "We have no test on bands as narrow as its holes', whose masses depend strongly on the functional, and whose real carriers often hop as small polarons."}}, "run_times": {"this_property": ["r²SCAN single point with band energies, 2 runs (12 atoms, 4×4×4 k-mesh): 9 s (bands at 1 k-point) and 11 s (bands at 38 k-points) on 4 vCPUs (Intel Xeon).", "r²SCAN single point with band energies, 4 runs (12 atoms, 4×4×4 k-mesh): from 6 s (bands at 113 k-points) to 14 s (bands at 320 k-points) on 16 vCPUs (Intel Xeon), summing to 39 s.", "BoltzTraP2, band interpolation and Boltzmann transport (12 atoms, 4 bands, 295 irreducible k-points): 4 s on 4 vCPUs (AMD EPYC).", "Together these used 12 vCPU-minutes."]}}